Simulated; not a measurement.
{"formula": "CaRh4As3", "space_group": "P4/mmm", "property": "relaxed structure and formation energy", "method": {"name": "r²SCAN", "program": "dft", "known_error": "On compounds other than oxides and halides in our tests, it missed measured formation enthalpies by 0.06 eV per atom and volumes by 1.6% on average. Its competing phases and elements may have used any of our builds. Put on one zero, their energies agreed within 0.13 meV per atom in nine of ten, but about one magnetic run in fifty ended in another state."}, "notes": ["A learned potential took the relaxation's first steps, and DFT finished it. No distortion of lower symmetry was looked for, except any that an order of spins or orbitals brings, so the crystal may be unstable against one.", "The hull is built from a list of measured and predicted phases of these elements, in the same method. Most of those were relaxed by a learned potential and then loosely by DFT, which in a few left the potential's cell as it was.", "In our tests the cohesive energies of 22 transition metals missed by 0.4 eV per atom on average, and a compound carries its elements' errors in proportion.", "The states at the Fermi level are averaged over about 0.1 eV.", "A label such as As1 counts that element's sites, in the structure's order.", "The formation energy is relative to fcc Ca, fcc Rh and black As (not its usual form).", "Our list of phases has no other structure of this formula, so none was compared."], "structure": {"cell": {"a": 4.084, "c": 8.094}, "sites": [["Ca", "1a", 0, 0, 0], ["Rh", "4i", 0, 0.5, 0.3215], ["As", "1b", 0, 0, 0.5], ["As", "2h", 0.5, 0.5, 0.1609]], "relaxed_in": "r²SCAN", "before_relaxation": {"source": "a calculated one from the Alexandria database", "space_group": "P4/mmm", "cell": {"a": 4.131, "c": 8.122}, "sites": [["Ca", "1a", 0, 0, 0], ["Rh", "4i", 0, 0.5, 0.3205], ["As", "1b", 0, 0, 0.5], ["As", "2h", 0.5, 0.5, 0.1605]]}}, "values": {"formation_energy_eV_per_atom": -0.741, "energy_above_hull_meV_per_atom": 38, "cohesive_energy_eV_per_atom": 4.8, "band_gap_eV": 0.0, "states_at_fermi_level_per_eV_per_atom": 0.4, "unenhanced_sommerfeld_coefficient_mJ_per_K2_per_mol_of_atoms": 0.95, "density_g_per_cm3": 8.32, "volume_Å3_per_atom": 16.87, "magnetic_order": "none", "dimensions_of_bonding": 3, "is_polar": false, "nearest_neighbours_Å": {"Rh–As": 2.42, "Ca–As": 3.17}, "neighbours": {"Ca": "8 As at 3.17 Å", "Rh": "4 As (2 at 2.42 and 2 at 2.50 Å) and 5 Rh at 2.89 Å [RhAs₄ tetrahedron, angles 108 to 115°]", "As1": "8 Rh at 2.50 Å", "As2": "4 Rh at 2.42 Å, 1 As at 2.60 Å and 4 Ca at 3.17 Å"}, "shortest_distances_of_other_pairs_Å": {"Ca–Rh": 3.31}, "lowest_mixture_of_other_formulas": [{"formula": "Ca5Rh19As12", "space_group": "P-62m", "share_of_atoms": 0.871, "formation_energy_eV_per_atom": -0.804, "structure_is_by_analogy": true}, {"formula": "RhAs2", "space_group": "P2_1/c", "share_of_atoms": 0.121, "formation_energy_eV_per_atom": -0.568, "structure_is_from": "the Materials Project"}, {"formula": "CaAs", "space_group": "P-62m", "share_of_atoms": 0.008, "formation_energy_eV_per_atom": -1.288, "structure_is_from": "the Materials Project"}], "energy_above_that_mixture_meV_per_atom": 38}, "notes_on_the_results": {"notes": ["Through its 8 As, Ca shares faces with 4 Ca, edges with 4 Ca and 8 Rh, and corners with 16 Rh. Through its 4 As, Rh shares edges with 2 Ca and 5 Rh, and corners with 4 Ca and 10 Rh (Rh–As–Rh 109 to 180°).", "The relaxed crystal is itself among the listed phases, one from Alexandria.", "No lower state came from starting with parallel spins."]}, "run_times": {"relaxation_and_ground_state": ["The learned potential PET-MAD, first guess at the structure, which DFT may not use (8 atoms): 13 s on 4 vCPUs (AMD EPYC).", "r²SCAN single point, 5 runs (8 atoms): from 9 s (216 k-points, light settings) to 15 s (648 k-points) on 4 vCPUs (AMD EPYC), summing to 60 s.", "r²SCAN relaxation (8 atoms, 294 k-points, 6 steps): 21 s on 4 vCPUs (AMD EPYC).", "r²SCAN single point with band energies (8 atoms, 384 k-points, bands at 160 k-points): 19 s on 4 vCPUs (AMD EPYC).", "Together these used 7.5 vCPU-minutes."]}}